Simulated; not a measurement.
{"formula": "Cu4In3Sn", "space_group": "Pmm2", "property": "plasma frequency and Fermi velocity", "method": {"name": "r²SCAN", "program": "The DFT code and BoltzTraP2 26.3.1", "known_error": "In our tests on 28 metals, its plasma frequencies missed the measured ones by 13% in the median and were mostly too high, most of all in the magnets Fe and FeSn, at 1.7 and 2.6 times the measured."}, "notes": ["BoltzTraP2 interpolated the bands from 4389 irreducible k-points. The sums over the Fermi surface are at 300 K, without spin–orbit coupling. The plasma frequency is Drude's, unscreened. All electrons are taken to have one mean free path λ, which isn't calculated. Correlations that make electrons heavier are left out.", "The remaining notes are on the crystal's structure and ground state.", "r²SCAN puts grey tin, the reference for Sn, about 0.1 eV per atom too far below white tin, the metal (against the real difference in Mehl et al., arXiv:2010.07168). So a metal's formation energy can be about 0.1 eV too high for each Sn atom, as our fit to measured intermetallics also finds, with a wide scatter. That changes its energy above the hull only where elemental Sn is a competing phase."], "values": {"plasma_frequency_eV": 7.79, "rms_fermi_velocity_1e5_m_per_s": 11.7, "resistivity_times_mean_free_path_1e-16_ohm_m2": 9.72, "lowest_plasma_frequency_eV": 6.82, "highest_plasma_frequency_eV": 8.45, "resistivity_times_mean_free_path_along_best_axis_1e-16_ohm_m2": 8.41, "resistivity_times_mean_free_path_along_worst_axis_1e-16_ohm_m2": 12.8}, "structure": {"cell": {"a": 3.547, "b": 4.101, "c": 9.711}, "sites": [["Cu", "1a", 0, 0, 0], ["Cu", "1b", 0, 0.5, 0.1492], ["Cu", "1c", 0.5, 0, 0.5029], ["Cu", "1d", 0.5, 0.5, 0.652], ["In", "1a", 0, 0, 0.7204], ["In", "1b", 0, 0.5, 0.4283], ["In", "1c", 0.5, 0, 0.2259], ["Sn", "1d", 0.5, 0.5, 0.9301]], "relaxed_in": "r²SCAN", "starting_structure": "a guess, made by putting other elements into another crystal's structure, and relaxing or resizing it with learned potentials"}, "ground_state": {"method": "r²SCAN", "program": "dft", "energy_above_hull_meV_per_atom": 77, "magnetic_order": "none"}, "notes_on_the_results": {"notes": ["The plasma frequency is 8.45 eV along a, 8.00 along b and 6.82 along c, with a root mean square of 7.79. On their own k-mesh, these sums have 0.30 states per eV and atom at the Fermi level.", "The resistivity times λ is 8.41 × 10⁻¹⁶ Ω m² along a, 8.95 along b and 12.8 along c, with a harmonic mean of 9.72."]}, "run_times": {"this_property": ["r²SCAN single point with band energies (8 atoms, 324 k-points, bands at 108 k-points): 30 s on 4 vCPUs (AMD EPYC).", "r²SCAN single point with band energies, 12 runs (8 atoms, 324 k-points): from 16 s (bands at 252 k-points) to 35 s (bands at 1,097 k-points) on 16 vCPUs (AMD EPYC), summing to 4.7 min.", "BoltzTraP2, band interpolation and Boltzmann transport, 4 runs (8 atoms, 7 bands): from 14 s (108 irreducible k-points) to 26 s (1,680 irreducible k-points) on 4 vCPUs (AMD EPYC), summing to 71 s.", "BoltzTraP2, band interpolation and Boltzmann transport (8 atoms, 7 bands, 4,389 irreducible k-points): 93 s on 32 vCPUs (AMD EPYC).", "Together these used 2.2 vCPU-hours."]}}